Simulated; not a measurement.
{"formula": "BaSe3", "space_group": "P-42_1m", "property": "point defect", "of": {"defect": "Cl on Se's site", "site": ["Se", "4e", 0.1917, 0.6917, 0.4848]}, "method": {"name": "HSE06 supercell at one k-point, with the atoms held where r²SCAN+rVV10 left them after a search in PBEsol, and corrected for its size", "program": "VASP 6.6.1, with our DFT code for the band gap and the permittivities, and pydefect 0.10.1 for the correction", "known_error": "Twenty donors' levels were 0.13 eV from measured ones on average, but the eight deeper than 0.1 eV were 0.3 off and the worst 1.2; it binds localised holes less deeply than our study in r²SCAN, by up to 2 eV in the widest gaps."}, "notes": ["Charges from +1 to −1 were calculated, in a supercell of 48 atoms whose images lie 10.3 Å apart. There, at one mean-value k-point, away from Γ, VASP relaxed eleven defect structures with PBEsol, and then, with r²SCAN+rVV10, the best at each charge that the defect held. A relaxation stops, often at its first step in the second functional, once it is predicted to gain under 4 meV more in the first or 8 meV in the second, and that gain is counted. One that runs out of steps may have up to 50 meV left. The size correction (after Kumagai and Oba) uses a static permittivity of 12.3 to 13.9 by axis. Of two sites it is on the one that is lowest at a charge of +1, by 1.31 eV in PBEsol. Its other charges were started only there, and on another site its levels may differ.", "Only the nearest neighbours are listed, so longer bonds may be left out.", "The remaining notes are on the crystal's structure and ground state.", "The gap in r²SCAN+rVV10 is typically 20 to 30% too narrow, by our tests."], "caution": "The crystal's structure or ground state is in some doubt; see the notes after the results.", "structure": {"cell": {"a": 7.297, "c": 4.233}, "sites": [["Ba", "2a", 0, 0, 0], ["Se", "2c", 0, 0.5, 0.1713], ["Se", "4e", 0.1917, 0.6917, 0.4848]], "relaxed_in": "r²SCAN+rVV10", "starting_structure": "a measured one from the Crystallography Open Database"}, "values": {"host_band_gap_eV": 1.91, "stable_charges": [1, 0, -1], "transition_levels": [{"charges": "+1/0", "above_valence_band_eV": 0.75, "below_conduction_band_eV": 1.17}, {"charges": "0/-1", "above_valence_band_eV": 1.07, "below_conduction_band_eV": 0.85}]}, "ground_state": {"method": "r²SCAN+rVV10", "program": "our DFT code", "energy_above_hull_meV_per_atom": 0, "magnetic_order": "none"}, "notes_on_the_results": {"notes": ["VASP then ran HSE06 on four of the defect's structures and on the perfect cell, with the atoms held. Those are the states that were stable in r²SCAN or might become so, and the hybrid hasn't tested any other charge. The valence-band top is the perfect cell's highest level, moved by r²SCAN's step from its k-point to the true top, and the gap of 1.9 eV is HSE06's by our DFT code.", "As the Fermi level rises through the gap, the defect's charge goes from +1 to 0, then −1. (+1/0) lies 0.75 eV above the valence-band top and 1.17 eV below the conduction-band bottom. (0/−1) lies 1.07 eV above the valence-band top and 0.85 eV below the conduction-band bottom.", "Counting from the valence-band top, the study from r²SCAN+rVV10's energies, in the same gap, has (+1/0) unsettled at 0.67 eV; (0/−1) at 1.06 eV. That study's energy at a charge of 0 isn't plain r²SCAN's, whose self-interaction tends to spread a carrier. The trapped hole's energy is taken from its orbital, as calculated in the same structure without that carrier.", "At a charge of +1, it has 2 Se at 2.94 to 3.56 Å and 4 Ba at 3.28 to 3.40 Å, where Se had 2 Se at 2.38 to 3.50 Å and 4 Ba at 3.35 to 3.43 Å. At a charge of 0, with one unpaired electron and 54% of the atoms' spin on one Se, it has 5 Se at 3.09 to 3.61 Å and 4 Ba at 3.23 to 3.32 Å, where Se had 5 Se at 2.38 to 3.75 Å and 4 Ba at 3.35 to 3.43 Å, and lies 0.3 Å off the site. At a charge of −1, it has 4 Ba at 3.12 to 3.38 Å and 5 Se at 3.24 to 3.57 Å, where Se had 4 Se at 2.38 to 3.75 Å and 2 Ba at 3.35 Å, and lies 0.5 Å off the site.", "With self-interaction taken out, the study in r²SCAN traps a hole 1.06 eV from the valence-band top, at a charge of 0. Methods can differ by half an eV or more on such a carrier, even on one structure.", "The remaining notes are on the crystal's structure and ground state.", "Learned potentials relaxed some other structures of this formula and put them higher, and DFT didn't calculate them, so one may still be lower."]}, "run_times": {"this_property": ["Our DFT code, r²SCAN single point, 2 runs (8 atoms): 6 s (48 k-points) and 14 s (160 k-points) on 4 vCPUs (Intel Xeon 6975P-C).", "Our DFT code, r²SCAN single point with band energies, 5 runs (8 atoms): from 6 s (48 k-points, bands at 6 k-points) to 34 s (48 k-points, bands at 47 k-points) on 4 vCPUs, summing to 68 s.", "Our DFT code, HSE06 single point with band energies (8 atoms, 64 k-points, bands at 1 k-point): 53 s on 16 vCPUs (AMD EPYC).", "Our DFT code, r²SCAN DFPT Γ-point phonons, permittivity and Born charges with their ground state (8 atoms, 90 k-points, further k-points of its own for the field's response): 52 s on 16 vCPUs (AMD EPYC).", "pydefect, finite-size charge corrections, 26 runs: 2 to 4 s each on 4 vCPUs, summing to 63 s.", "Its runs, timed or not, include those on the perfect crystal, and the semilocal search for the defect's structures."]}}